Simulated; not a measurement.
{"formula": "Eu3Al2P4", "space_group": "C2/c", "property": "surface energy and work function", "of": {"face": "(1 0 1)", "termination": "Al, with P at 0.12 Å beneath it as cut"}, "method": {"name": "r²SCAN on a slab", "program": "dft", "known_error": "In our r²SCAN tests on four faces of Fe and Ni, work functions were 0.25 to 1.0 eV too low, and Fe's mean surface energy matched measurement; other magnets' are untested."}, "notes": ["The slab was started in the crystal's magnetic order, and no other was tried at the face.", "The surface stress is rough: in our test on one face of a metal, it went from 0.8 to 1.9 N/m with the mesh and the thickness.", "The moments are sizes, for each element's outermost atoms, however deep those lie. Each is within a sphere whose radius is about 0.4 of its atom's shortest bond, so a change in that bond at the face changes the value by that alone.", "The cut breaks 11.0 Eu–P (2.93 to 3.37 Å), 4.1 Eu–Eu (3.66 to 3.82 Å) and 2.8 Al–P (2.37 Å) bonds per nm², for the two new faces together.", "The slab is bare and stoichiometric. A learned potential (PET-OMat) chose its cut and starting positions, from which r²SCAN relaxed it, with its middle held. A reconstruction may have been missed, and no other thickness was tried.", "The remaining notes are on the crystal's structure and ground state.", "r²SCAN can make the volume of a compound of divalent Eu 5% too small.", "r²SCAN can choose the wrong magnetic order in a metal."], "caution": "The crystal's structure or ground state is in some doubt; see the notes after the results.", "structure": {"cell": {"a": 12.925, "b": 10.024, "c": 6.542, "beta": 90.12}, "sites": [["Eu", "4e", 0, 0.098, 0.25], ["Eu", "8f", 0.1204, 0.3708, 0.5351], ["Al", "8f", 0.2047, 0.1242, 0.9149], ["P", "8f", 0.1156, 0.3249, 0.025], ["P", "8f", 0.1584, 0.0827, 0.5698]], "relaxed_in": "r²SCAN", "starting_structure": "a calculated one from the Materials Project", "slab": {"atoms": 72, "thickness_A": 11.7, "surface_cell": {"a": 10.02, "b": 14.5, "gamma": 90.0}}}, "values": {"surface_energy_J_per_m2": 0.65, "work_function_eV": 2.8, "tensile_surface_stress_averaged_over_directions_N_per_m": 0.2, "outer_atoms_move_out_from_slab_middle_A": {"Al": -0.66}, "moment_within_spheres_of_topmost_atoms_μB": {"Eu": 6.85}, "their_moment_within_spheres_in_the_crystal_μB": {"Eu": 6.82}}, "ground_state": {"method": "r²SCAN", "program": "dft", "energy_above_hull_meV_per_atom": 0, "magnetic_order": "ferromagnetic"}, "notes_on_the_results": {"notes": ["The slab has a gap of 0.18 eV, at whose middle the Fermi level is taken.", "The remaining notes are on the crystal's structure and ground state.", "r²SCAN puts europium's filled 4f states too high, which often closes a gap, and then makes its magnetic order unreliable. In that functional the crystal's electrons nearly fill whole bands, so the real one may well be a semiconductor."]}, "run_times": {"this_property": ["The learned potential PET-OMat, first guess at the structure, which DFT may not use (18 atoms): 10 s on 4 vCPUs (AMD EPYC).", "The learned potential PET-OMat, screening and relaxations of candidate slabs, 3 runs (at most 96 atoms): from 69 s (1 face) to 4.2 min (14 faces) on 16 vCPUs (AMD EPYC), summing to 6.8 min.", "r²SCAN relaxation in a fixed cell, 5 runs (spin-polarised, cell with vacuum): from 1.9 min (36 atoms, 30 k-points, 4 steps) to 11 min (72 atoms, 15 k-points, 6 steps) on 16 vCPUs (AMD EPYC), summing to 23 min.", "r²SCAN single point, 9 runs (spin-polarised): from 81 s (18 atoms, 490 k-points) to 9.3 min (72 atoms, 28 k-points, cell with vacuum) on 16 vCPUs (AMD EPYC), summing to 34 min.", "r²SCAN single point with band energies, 3 runs (spin-polarised, cell with vacuum): from 2.5 min (36 atoms, 63 k-points, bands at 20 k-points) to 14 min (72 atoms, 28 k-points, bands at 17 k-points) on 16 vCPUs (AMD EPYC), summing to 24 min.", "Together these used 23 vCPU-hours.", "These runs were for 5 cuts of its faces together."]}}